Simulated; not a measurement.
{"formula": "Sc6BiP2Se3", "space_group": "C2/m", "property": "Bader charges", "method": {"name": "r²SCAN, with Bader's analysis of the density", "program": "our DFT code", "known_error": "In our tests on over 100 crystals, our DFT code's and VASP's mean charges of an element differed by 0.01 e in the median, and by about 0.3 e at most, in perchlorates, where our DFT code's match a calculation with all the electrons."}, "notes": ["A Bader charge is not an oxidation state: in a salt it's usually smaller, and in an alloy it also counts how the atoms share the space.", "Our own script averages the atoms' charges, and gives any maximum of the density on a bond between two like atoms of a non-metal or metalloid to those atoms.", "Electrons between the atoms, as in an electride, count as an atom's unless the density has a maximum there.", "The values leave out spin–orbit coupling."], "structure": {"cell": {"a": 17.024, "b": 3.868, "c": 7.874, "beta": 103.23}, "sites": [["Sc", "4i", 0.1747, 0, 0.5727], ["Sc", "4i", 0.1755, 0, 0.1164], ["Sc", "4i", 0.4883, 0, 0.7279], ["Bi", "2a", 0, 0, 0], ["P", "4i", 0.3313, 0, 0.6607], ["Se", "2c", 0, 0, 0.5], ["Se", "4i", 0.3371, 0, 0.1655]], "relaxed_in": "r²SCAN", "starting_structure": "a calculated one from the Alexandria database"}, "values": {"mean_charges_e": {"Sc": 1.63, "Bi": -1.47, "P": -1.98, "Se": -1.45}, "mean_basin_volumes_Å3": {"Sc": 11.4, "Bi": 35.5, "P": 28.6, "Se": 30.4}}, "ground_state": {"method": "r²SCAN", "program": "our DFT code", "energy_above_hull_meV_per_atom": 55, "magnetic_order": "none"}, "run_times": {"this_property": ["Our DFT code, r²SCAN single point with Bader charges (12 atoms, 405 k-points): 22 s on 16 vCPUs (AMD EPYC)."]}}